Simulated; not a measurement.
{"formula": "MnZrF6", "space_group": "C2/m", "property": "magnetic ground state among collinear orders", "method": {"name": "r²SCAN+U+rVV10 (U = 1.7 eV on Mn)", "program": "dft", "known_error": "On oxides and halides with a U in our tests, it told rightly whether a magnet has a net moment or is an antiferromagnet in 158 of 184, missed measured ordered moments by 0.3 μB on average, and gave an order to 10 of 11 that really have none. Its competing phases and elements may have used any of our builds. Put on one zero, their energies agreed within 0.13 meV per atom in nine of ten, but about one magnetic run in fifty ended in another state."}, "notes": ["The moments are spins alone, and a site's is that within a sphere whose radius is about 0.4 of its atom's shortest bond.", "In our tests on five chlorides and bromides, the gap in r²SCAN with a U was up to 1.5 eV too narrow. We have tested no fluoride, whose gap may be several eV too narrow."], "caution": "Some of these results are doubtful; see the notes after them.", "values": {"magnetic_order": "ferromagnetic", "kind_of_order_is_decided_in_this_method": false, "net_moment_μB_per_formula_unit": 5.0, "magnetisation_T": 0.53, "site_moments_μB": {"Mn": 4.22}, "list_of_orders": [{"order": "spins opposed in none of the Mn–Mn pairs at 4.86 Å and half at 5.24 Å", "energy_meV_per_magnetic_atom": -0.3}, {"order": "spins opposed in half of the Mn–Mn pairs at 4.86 Å and half at 5.24 Å", "energy_meV_per_magnetic_atom": -0.3}, {"order": "spins opposed in all of the Mn–Mn pairs at 4.86 Å and half at 5.24 Å", "energy_meV_per_magnetic_atom": -0.3}, {"order": "spins opposed in half of the Mn–Mn pairs at 4.86 Å and all at 5.24 Å", "energy_meV_per_magnetic_atom": -0.1}, {"order": "parallel spins", "energy_meV_per_magnetic_atom": 0}]}, "structure": {"cell": {"a": 5.243, "b": 8.189, "c": 5.242, "beta": 101.89}, "sites": [["Mn", "2a", 0, 0, 0], ["Zr", "2d", 0, 0.5, 0.5], ["F", "4i", 0.2511, 0, 0.7445], ["F", "8j", 0.2351, 0.3425, 0.7378]], "relaxed_in": "r²SCAN+U+rVV10 (U = 1.7 eV on Mn)", "starting_structure": "a calculated one from the Alexandria database"}, "ground_state": {"method": "r²SCAN+U+rVV10", "program": "dft", "energy_above_hull_meV_per_atom": 98}, "notes_on_the_results": {"notes": ["By their coarse meshes of k-points, the list's energies can be several meV off.", "The lowest orders that were compared lie within 1 meV per magnetic atom of each other, so in this method the crystal would order only below about 10 K, if at all, unless other pairs of spins couple more strongly.", "Another structure of this formula, one from our own calculations in space group C2/m too but with its atoms arranged differently, lies 97 meV per atom below the crystal.", "The magnetic order is undecided, since the lowest states are too close to rank with confidence. One of them has opposed spins and no net moment, and the values are for another.", "No state is clearly lower than this one, of those found from ten collinear starts. The list's distances and energies, per Mn, are from rougher runs with fewer k-points, on the structure relaxed from parallel spins. With the full k-points, and relaxed only where that promised a gain, the best other state lies 0.3 meV per Mn lower. That is so slight that parallel spins are shown by convention. The gap depends on the order: in r²SCAN+U+rVV10 and on the same k-points, another state, with opposed spins and no net moment, has a gap that is 0.24 eV wider. The list leaves out further states, from 0.0 up."]}}